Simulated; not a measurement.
{"formula": "BeAl2S4", "space_group": "I-4", "property": "effective masses", "method": {"name": "r²SCAN without spin–orbit coupling or phonons, as the bare bands' conductivity masses, averaged over each edge's carriers at 300 K", "program": "The DFT code and BoltzTraP2 26.3.1", "known_error": "In our tests against HSE06 with spin–orbit coupling, r²SCAN's mean masses were 8% off for the electrons of 12 semiconductors and 13% off for the holes of nine, which were mostly too light."}, "notes": ["A carrier's mass is the harmonic mean over directions.", "The distance to the next band is the least at one k-point, among the states within 0.1 eV of the edge.", "Coordinates of k are in the reciprocal axes of the conventional cell.", "The remaining notes are on the crystal's structure and ground state.", "The gap in r²SCAN is typically 20 to 30% too narrow, by our tests."], "caution": "Some of these results are doubtful; see the notes after them.", "values": {"electron_mass_mₑ": 0.41, "electron_masses_by_direction_mₑ": {"in the ab plane": 0.34, "along c": 0.66}, "electron_density_of_states_mass_mₑ": 0.43, "effective_density_of_conduction_states_at_300_K_per_cm3": 7.2e+18, "conduction_bottom_at": "Γ", "distance_to_the_next_conduction_band_eV": 0.0, "hole_mass_mₑ": 1.4, "hole_masses_by_direction_mₑ": {"in the ab plane": 1.1, "along c": 2.6}, "hole_density_of_states_mass_mₑ": 6.6, "effective_density_of_valence_states_at_300_K_per_cm3": 4.2e+20, "valence_top_at": "zone-boundary point k = (0.5, 0.5, 0)", "distance_to_the_next_valence_band_eV": 0.0}, "structure": {"cell": {"a": 5.099, "c": 10.307}, "sites": [["Be", "2a", 0, 0, 0], ["Al", "2b", 0, 0, 0.5], ["Al", "2c", 0, 0.5, 0.25], ["S", "8g", 0.2347, 0.2435, 0.8772]], "relaxed_in": "r²SCAN", "starting_structure": "a calculated one from the Open Quantum Materials Database"}, "ground_state": {"method": "r²SCAN", "program": "dft", "energy_above_hull_meV_per_atom": 8, "magnetic_order": "none"}, "notes_on_the_results": {"notes": ["HSE06 puts the valence top near k = (0.28, 0.29, 0), so the holes' masses may differ from these.", "The remaining notes are on the crystal's structure and ground state.", "The crystal lies 8 meV per atom above another structure of this formula, one from OQMD in space group I-42m."]}, "run_times": {"this_property": ["r²SCAN single point with band energies, 3 runs (7 atoms, 75 k-points): from 6 s (bands at 1 k-point) to 22 s (bands at 67 k-points) on 4 vCPUs (Intel Xeon), summing to 41 s.", "r²SCAN single point with band energies, 4 runs (7 atoms, 75 k-points): from 7 s (bands at 266 k-points) to 13 s (bands at 294 k-points) on 16 vCPUs (Intel Xeon), summing to 36 s.", "BoltzTraP2, band interpolation and Boltzmann transport (7 atoms, 5 bands, 657 irreducible k-points): 32 s on 4 vCPUs (Intel Xeon).", "Together these used 14 vCPU-minutes."]}}